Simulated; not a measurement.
{"formula": "Ba2CuWO6", "space_group": "I4/mmm", "property": "phonon spectrum", "method": {"name": "harmonic phonons by finite displacements in r²SCAN", "program": "The DFT code for the forces and phonopy 4.13 for the interpolation, with our own scripts for the force constants and sums", "known_error": "In our tests of r²SCAN on magnetic insulators, mostly with a U, the highest optical frequency at Γ, without any longitudinal shift, was typically 1% from the measured one and at worst 35% (17 crystals), and the entropy, which lacks the spins' part, up to 22% too low (4)."}, "notes": ["The force constants are from frozen waves at 6 distinct wavevectors, on a superlattice that is at least 11 Å across.", "Its magnetic state has less symmetry than its space group, as has any distortion that comes with it, which can split modes, and where it makes two kinds of one named point, the softer is listed.", "The LO–TO splitting is from Born charges and ε∞ found by perturbation theory with PBEsol+U, on the crystal as relaxed in PBEsol+U, with a U of 7 eV on Cu and 6.2 eV on W, so the longitudinal modes and the highest frequency are less sure than the rest.", "The sums over the modes are given whether or not the crystal survives to each temperature, and leave out anharmonicity, thermal expansion and the spins' part.", "An instability between the calculated wavevectors could be missed, as could a weak one to a uniform strain.", "The Debye temperature is that of a Debye spectrum with the same mean frequency, and can lie far from the usual one, which rests on the sound waves.", "The dispersion's lines are in the reciprocal axes of the conventional cell, and run from Γ up to the wave that doubles the primitive cell. A point with * is interpolated, which is least sure for the lowest branches, and can make a real mode imaginary. At ζ = 0 the longitudinal modes have their shift for that direction. The moments make some equivalent directions unlike. Each line is only one of those, and its indices don't say which.", "Wavevectors q are in the reciprocal axes of the conventional cell.", "The values leave out spin–orbit coupling.", "The remaining notes are on the crystal's structure and ground state.", "A measured crystal that otherwise matches it is reported with a distortion to a lower symmetry, which the calculated one lacks.", "r²SCAN can choose the wrong magnetic order, or give one to a crystal that really has none."], "caution": "The crystal's structure or ground state is in some doubt; see the notes after the results.", "values": {"has_imaginary_modes": false, "highest_frequency_cm-1": 820, "optical_frequencies_at_gamma_cm-1": [87, 97, 100, 100, 117, 124, 124, 141, 149, 149, 236, 236, 250, 274, 274, 290, 293, 324, 416, 416, 438, 557, 565, 584, 584, 584, 820], "frequencies_at_zone_boundary_cm-1": {"q = (1/2, 1/2, 0)": [64, 77, 87, 91, 92, 122, 135, 140, 141, 151, 156, 206, 224, 227, 267, 270, 277, 302, 349, 371, 375, 405, 436, 459, 550, 569, 570, 570, 726, 787], "q = (1/2, 0, 1/2)": [66, 74, 89, 91, 100, 107, 127, 141, 141, 168, 169, 177, 209, 229, 232, 252, 270, 295, 297, 351, 408, 411, 422, 452, 499, 537, 600, 624, 709, 807], "q = (0, 0, 1)": [78, 78, 84, 91, 91, 102, 104, 125, 125, 139, 157, 200, 200, 241, 241, 273, 288, 290, 320, 321, 399, 399, 414, 459, 559, 576, 577, 596, 690, 809]}, "dispersion_cm-1": {"(ζ, 0, 0)": {"ζ = 0": [0, 0, 0, 87, 97, 100, 100, 117, 124, 131, 141, 149, 149, 236, 250, 251, 274, 276, 290, 324, 416, 416, 416, 438, 557, 565, 584, 584, 701, 820], "ζ = 1/2*": [70, 73, 86, 87, 103, 122, 122, 131, 139, 168, 170, 175, 209, 228, 245, 252, 261, 289, 314, 346, 400, 409, 437, 443, 499, 563, 572, 624, 713, 807], "ζ = 1": [78, 78, 84, 91, 91, 102, 104, 125, 125, 139, 157, 200, 200, 241, 241, 273, 288, 290, 320, 321, 399, 399, 414, 459, 559, 576, 577, 596, 690, 809]}, "(ζ, ζ, 0)": {"ζ = 0": [0, 0, 0, 87, 97, 100, 100, 117, 124, 131, 141, 149, 149, 236, 250, 251, 274, 276, 291, 324, 416, 416, 416, 438, 557, 565, 584, 584, 701, 820], "ζ = 1/4*": [59, 66, 88, 98, 101, 108, 120, 123, 130, 150, 159, 174, 197, 218, 245, 259, 278, 287, 312, 334, 412, 421, 425, 437, 546, 557, 575, 580, 719, 809], "ζ = 1/2": [64, 77, 87, 91, 92, 122, 135, 140, 141, 151, 156, 206, 224, 227, 267, 270, 277, 302, 349, 371, 375, 405, 436, 459, 550, 569, 570, 570, 726, 787]}, "(0, 0, ζ)": {"ζ = 0": [0, 0, 0, 87, 97, 100, 100, 124, 124, 132, 149, 149, 190, 236, 236, 250, 274, 275, 290, 293, 416, 416, 422, 438, 557, 584, 584, 584, 683, 820], "ζ = 1/2*": [52, 53, 77, 91, 96, 101, 102, 127, 128, 131, 170, 170, 175, 241, 241, 262, 284, 285, 300, 302, 409, 409, 418, 448, 558, 580, 581, 588, 687, 815], "ζ = 1": [78, 78, 84, 91, 91, 102, 104, 125, 125, 139, 157, 200, 200, 241, 241, 273, 288, 290, 320, 321, 399, 399, 414, 459, 559, 576, 577, 596, 690, 809]}}, "density_of_states": {"bin_width_cm-1": 50, "percent_of_modes": [1, 14, 16, 10, 8, 11, 6, 3, 10, 1, 4, 7, 2, 0, 3, 1, 2]}, "mean_frequency_cm-1": 302, "mean_frequency_by_element_cm-1": {"Ba": 107, "Cu": 194, "W": 192, "O": 403}, "debye_temperature_of_the_mean_frequency_K": 579, "widest_gap_cm-1": 60, "branch_groups": [{"branches": 24, "range_cm-1": [0, 459], "kinetic_energy_percent": {"O": 51, "Ba": 25, "Cu": 12, "W": 12}}, {"branches": 4, "range_cm-1": [499, 624], "kinetic_energy_percent": {"O": 97}}, {"branches": 1, "range_cm-1": [683, 727], "kinetic_energy_percent": {"O": 96}}, {"branches": 1, "range_cm-1": [787, 820], "kinetic_energy_percent": {"O": 99}}], "zero_point_energy_meV_per_atom": 56.1, "vibrational_free_energy_meV_per_atom": {"50 K": 56, "100 K": 53, "200 K": 41, "298 K": 20, "600 K": -82, "1000 K": -275}, "vibrational_entropy_J_per_K_mol_atoms": {"50 K": 2.1, "100 K": 7.2, "200 K": 16.8, "298 K": 24.2, "600 K": 39.7, "1000 K": 52.0}, "isochoric_heat_capacity_J_per_K_mol_atoms": {"50 K": 4.6, "100 K": 10.4, "200 K": 17.1, "298 K": 20.3, "600 K": 23.5, "1000 K": 24.4}, "isochoric_specific_heat_at_298_K_J_per_g_K": 0.328, "mean_on_site_force_constant_N_per_m": {"Ba": 107, "Cu": 163, "W": 585, "O": 187}, "rms_displacement_along_one_axis_at_298_K_Å": {"Ba": 0.081, "Cu": 0.075, "W": 0.059, "O": 0.089}, "rms_displacement_along_one_axis_at_0_K_Å": {"Ba": 0.036, "Cu": 0.04, "W": 0.027, "O": 0.059}, "rms_displacement_by_axis_at_298_K_Å": {"Ba": {"c": 0.089, "perpendicular to c": 0.076}, "Cu": {"c": 0.097, "perpendicular to c": 0.061}, "W": {"c": 0.062, "perpendicular to c": 0.057}, "O": {"c": 0.096, "perpendicular to c": 0.086}}}, "measured": ["Measured on Ba2CuWO6 (I4/m): highest zone-centre phonon 836.5 cm⁻¹ (polycrystal, 295 K, Raman)."], "structure": {"cell": {"a": 5.539, "c": 8.792}, "sites": [["Ba", "4d", 0, 0.5, 0.25], ["Cu", "2a", 0, 0, 0], ["W", "2b", 0, 0, 0.5], ["O", "4e", 0, 0, 0.2824], ["O", "8h", 0.2535, 0.2535, 0]], "relaxed_in": "r²SCAN", "starting_structure": "a measured one from the Crystallography Open Database"}, "ground_state": {"method": "r²SCAN", "program": "dft", "energy_above_hull_meV_per_atom": 12, "magnetic_order": "antiferromagnetic"}, "notes_on_the_results": {"notes": ["The optical frequencies at Γ are without the shift of the longitudinal modes, which takes none above the highest.", "The zone's boundary is listed only where a wave doubles the cell. The softest mode there has 76% of its kinetic energy on Ba and 24% on W. Ba moves furthest.", "The forces are those of its calculated antiferromagnetic order at 0 K.", "The remaining notes are on the crystal's structure and ground state.", "The crystal's relaxation began in space group I4/m with 10 atoms in the primitive cell, and ended within 0.03 Å of the higher symmetry of space group I4/mmm.", "Without a U, the gap in r²SCAN of a compound with moments on an open d shell can be several times too narrow."]}, "run_times": {"this_property": ["r²SCAN single point, 85 runs (spin-polarised): from 27 s (20 atoms, 96 k-points) to 2.1 min (40 atoms, 48 k-points) on 16 vCPUs (AMD EPYC), summing to 88 min.", "PBEsol+U single point, 4 runs (20 atoms, spin-polarised): from 18 s (24 k-points, light settings) to 50 s (32 k-points) on 4 vCPUs (AMD EPYC), summing to 1.9 min.", "PBEsol+U search for the lowest filling of the orbitals, 2 runs (20 atoms, 12 k-points, spin-polarised, light settings): 10 to 31 s each on 4 vCPUs (AMD EPYC).", "PBEsol+U relaxation, 2 runs (20 atoms, spin-polarised): 23 s (32 k-points, 7 steps) and 29 s (168 k-points, 2 steps) on 16 vCPUs (AMD EPYC).", "PBEsol+U single point with band energies, 3 runs (20 atoms, 168 k-points, spin-polarised): from 21 s (bands at 22 k-points) to 42 s (bands at 145 k-points) on 16 vCPUs (AMD EPYC), summing to 92 s.", "PBEsol+U DFPT permittivity and Born charges with their ground state (20 atoms, 75 k-points, 144-point k-mesh for the field's response in a reduced basis, spin-polarised): 5.0 min on 16 vCPUs (AMD EPYC).", "phonopy, phonon spectrum and thermal properties from given force constants (10 atoms): 4 s on 4 vCPUs (AMD EPYC).", "phonopy, phonon density of states from given force constants (10 atoms): 3 s on 4 vCPUs (AMD EPYC).", "phonopy, phonon dispersion from given force constants (10 atoms): 2 s on 4 vCPUs (AMD EPYC).", "Together these used 26 vCPU-hours."]}}